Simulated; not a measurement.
{"formula": "KBaBi", "space_group": "P6_3/mmc", "property": "spin–orbit splittings at the band edges", "method": {"name": "r²SCAN with spin–orbit coupling", "program": "dft", "known_error": "In our tests on 11 semiconductors with no atom heavier than tellurium, r²SCAN's split-off energies were typically 5% under the measured ones (in Carrier and Wei, arXiv:cond-mat/0403409), while its gaps are usually too narrow, and its spin splittings have had only one test against measurement (Sakano et al., arXiv:1205.3005)."}, "notes": ["The bands, and so the gap, were made self-consistent with spin–orbit coupling, with no atom moved.", "The crystal has an inversion, which with time reversal keeps every level twofold, so no band's spins are split.", "The remaining notes are on the crystal's structure and ground state.", "The ground state's two gaps alone don't show whether spin–orbit coupling has inverted the bands.", "Without spin–orbit coupling, the gap in r²SCAN+rVV10 of a compound of Pb, Bi or Po can be far wider than the real one, as it is in PbTe and Bi₂Te₃.", "With spin–orbit coupling a gap in r²SCAN+rVV10 is usually too narrow, unless the bands are inverted, so it needn't be nearer the real one than the gap without."], "caution": "Some of these results are doubtful; see the notes after them.", "values": {"r²SCAN_gap_without_the_coupling_eV": 0.41, "r²SCAN_gap_with_the_coupling_eV": 0.28, "valence_top_at": "Γ", "conduction_bottom_at": "Γ", "valence_spin_splitting_meV": 0, "valence_spin_splitting_coefficient_α_eV_Å": 0, "conduction_spin_splitting_meV": 0, "conduction_spin_splitting_coefficient_α_eV_Å": 0}, "structure": {"cell": {"a": 6.083, "c": 7.486}, "sites": [["K", "2a", 0, 0, 0], ["Ba", "2c", "1/3", "2/3", 0.25], ["Bi", "2d", "1/3", "2/3", 0.75]], "relaxed_in": "r²SCAN+rVV10", "starting_structure": "a calculated one from the Open Quantum Materials Database"}, "ground_state": {"method": "r²SCAN+rVV10", "program": "dft", "energy_above_hull_meV_per_atom": 0, "magnetic_order": "none"}, "notes_on_the_results": {"notes": ["In so narrow a gap the coupling may have inverted the bands, which this calculation doesn't check.", "Without the coupling, neither edge is a threefold level that lies clear of the other bands, so no split-off energy is given."]}, "run_times": {"this_property": ["r²SCAN single point, 2 runs (6 atoms): 6 s (48 k-points) and 11 s (180 k-points) on 4 vCPUs.", "r²SCAN single point with band energies, 2 runs (6 atoms, 5×5×5 k-mesh): 7 s (bands at 3 k-points) and 12 s (bands at 68 k-points) on 4 vCPUs.", "r²SCAN+SOC single point with band energies (6 atoms, 100 k-points, with a search for the band edges over many further k-points): 6 s on 16 vCPUs (AMD EPYC).", "Together these used 4.0 vCPU-minutes."]}}